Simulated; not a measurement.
{"formula": "RbAlP2S7", "space_group": "C2", "property": "relaxed structure and formation energy", "method": {"name": "r²SCAN+rVV10", "program": "dft"}, "notes": ["A learned potential took the relaxation's first steps, and DFT finished it. No distortion of lower symmetry was looked for, except any that an order of spins or orbitals brings, so the crystal may be unstable against one.", "The hull is built from a list of measured and predicted phases of these elements, in the same method. Most of those were relaxed by a learned potential and then loosely by DFT, which in a few left the potential's cell as it was.", "A label such as S1 counts that element's sites, in the structure's order.", "The formation energy is relative to bcc Rb, fcc Al, black P (measured enthalpies usually start from red P or else from white P, which lies higher) and orthorhombic S₈.", "Our list of phases has no other structure of this formula, so none was compared.", "The gap in r²SCAN+rVV10 is typically 20 to 30% too narrow, by our tests."], "structure": {"cell": {"a": 8.555, "b": 9.579, "c": 6.436, "beta": 97.3}, "sites": [["Rb", "2a", 0, 0, 0], ["Al", "2b", 0, 0.596, 0.5], ["P", "4c", 0.2017, 0.2483, 0.5767], ["S", "2b", 0, 0.1165, 0.5], ["S", "4c", 0.1422, 0.4218, 0.7262], ["S", "4c", 0.1608, 0.623, 0.2224], ["S", "4c", 0.1833, 0.7683, 0.6764]], "relaxed_in": "r²SCAN+rVV10", "before_relaxation": {"source": "a calculated one from the Open Quantum Materials Database", "space_group": "C2", "cell": {"a": 8.618, "b": 9.695, "c": 6.707, "beta": 96.7}, "sites": [["Rb", "2a", 0, 0, 0], ["Al", "2b", 0, 0.5946, 0.5], ["P", "4c", 0.2025, 0.2478, 0.5726], ["S", "2b", 0, 0.119, 0.5], ["S", "4c", 0.1464, 0.4228, 0.7141], ["S", "4c", 0.1636, 0.6223, 0.233], ["S", "4c", 0.1791, 0.7654, 0.6705]]}}, "values": {"formation_energy_eV_per_atom": -0.768, "energy_above_hull_meV_per_atom": 0, "cohesive_energy_eV_per_atom": 3.79, "band_gap_eV": 2.93, "gap_is_direct": true, "least_direct_gap_eV": 2.93, "density_g_per_cm3": 2.53, "volume_Å3_per_atom": 23.78, "magnetic_order": "none", "dimensions_of_bonding": 3, "is_polar": true, "nearest_neighbours_Å": {"P–S": 2.02, "Al–S": 2.4, "Rb–S": 3.41}, "neighbours": {"Rb": "12 S (8 at 3.41 to 3.59 and 4 at 4.06 to 4.10 Å) [2 more S at 4.63 Å]", "Al": "6 S (2 at 2.40, 2 at 2.44 and 2 at 2.45 Å) [AlS₆ octahedron, angles 83 to 103°]", "P": "4 S (2 at 2.02, 1 at 2.03 and 1 at 2.14 Å)", "S1": "2 P at 2.14 Å (108° apart) and 2 Rb at 3.41 Å", "S2": "1 P at 2.02 Å, 1 Al at 2.44 Å (P–S–Al 115°) and 1 Rb at 3.42 Å", "S3 and S4": "1 P at 2.02 to 2.03 Å, 1 Al at 2.40 to 2.45 Å (P–S–Al 85 to 86°) and 2 Rb (1 at 3.54 to 3.59 and 1 at 4.06 to 4.10 Å)"}, "shortest_distances_of_other_pairs_Å": {"Rb–P": 4.15}, "lowest_mixture_of_other_formulas": [{"formula": "AlPS4", "space_group": "P2_1/c", "share_of_atoms": 0.545, "formation_energy_eV_per_atom": -0.689, "structure_is_by_analogy": true}, {"formula": "Rb2P2S6", "space_group": "Immm", "share_of_atoms": 0.455, "formation_energy_eV_per_atom": -0.821, "structure_is_from": "the Materials Project"}], "energy_above_that_mixture_meV_per_atom": -20}, "notes_on_the_results": {"notes": ["Through its 6 S, Al shares edges with 2 P, and corners with 2 P. Through its 4 S, P shares an edge with 1 Al, and corners with 1 Al and 1 P (P–S–P 108°). That count leaves out Rb.", "The AlPS₄ in the mixture lies 23 meV per atom below a measured form, which is in space group P222 (COD 1528186).", "The relaxed crystal is itself among the listed phases, one from OQMD.", "No moments survive from a start with parallel spins.", "The band gap is direct, at Γ."], "on_the_method": {"known_error": "On compounds with a large volume per atom in our tests, it missed measured formation enthalpies by 0.06 eV per atom and volumes by 1.7% on average. Its competing phases and elements may have used any of our builds. Put on one zero, their energies agreed within 0.13 meV per atom in nine of ten, but about one magnetic run in fifty ended in another state."}}, "run_times": {"relaxation_and_ground_state": ["The learned potential PET-MAD, first guess at the structure, which DFT may not use (11 atoms): 14 s on 4 vCPUs (AMD EPYC).", "r²SCAN+rVV10 single point (11 atoms, 36 k-points, spin-polarised): 19 s on 4 vCPUs (Intel Xeon).", "r²SCAN+rVV10 single point (11 atoms, 150 k-points): 13 s on 16 vCPUs (Intel Xeon).", "r²SCAN+rVV10 relaxation (11 atoms, 36 k-points, 8 steps): 16 s on 16 vCPUs (Intel Xeon).", "r²SCAN+rVV10 single point with band energies (11 atoms, 36 k-points, bands at 100 k-points): 11 s on 16 vCPUs (Intel Xeon).", "r²SCAN+rVV10 single point with band energies, 2 runs (11 atoms, 36 k-points): 14 s (bands at 15 k-points) and 23 s (bands at 31 k-points) on 4 vCPUs (Intel Xeon).", "Together these used 15 vCPU-minutes."]}}